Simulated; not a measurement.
{"formula": "GaAl7N8", "space_group": "Cm", "property": "lattice thermal conductivity", "of": {"temperature_K": 600}, "method": {"name": "the phonons' Boltzmann equation with three-phonon, four-phonon and isotope scattering, and wave-like tunnelling between branches, on forces from r²SCAN", "program": "The DFT code, phono3py 4.13 and FourPhonon 1.3, with our own scripts for the force constants", "known_error": "In our test of r²SCAN near 300 K on 44 crystals that are bonded in three dimensions, it lay typically 13% above single crystals' measured values and 50% above polycrystals', and one in ten was off by a factor of 2."}, "notes": ["The conductivity is the ordered model's. Scattering by disorder is left out, so the disordered alloy's may be several times lower, above all where it mixes unlike masses.", "The conductivity is a mean over directions, for the perfect lattice as it is at 0 K, whether or not that survives to this temperature.", "The force constants were fitted to the forces in 142 randomly displaced supercells, with Born charges found by perturbation theory with r²SCAN.", "The strongest bonds set the cubic forces' share, which says little of a loosely held atom.", "The carriers' medians are weighted by the heat that each mode carries, and that of the free path needn't be the product of the other two. These medians follow whichever modes still carry the heat, so more scattering can raise them.", "Branches are counted from the lowest at each wavevector.", "The phonons' mesh has 490 wavevectors, and a listed mode's share of the heat is that of all its equivalent wavevectors together. The modes nearest Γ also stand for the longer waves that the mesh misses, so their shares, and those of the lowest frequencies, depend on the mesh.", "Tunnelling between branches is in the conductivity, and is left out of the shares of the heat and of the medians. Tunnelling isn't calculated again for any figure in grains, with one isotope or without four-phonon scattering.", "The grains' walls are taken to scatter every phonon.", "This cell is nearly made up of copies of a smaller one, whose branches it folds together, so tunnelling's share isn't settled. In our test, on structures that a learned potential relaxed and with its forces, practically pure MgO, Si and AlN in cells of 16 to 64 atoms got 11 to 25% less conductivity than in their own cells, and up to 22% of it counted as tunnelling, against under 1%.", "Wavevectors q are in the reciprocal axes of the conventional cell.", "The remaining notes are on the crystal's structure and ground state.", "The gap in r²SCAN is typically 20 to 30% too narrow, by our tests."], "values": {"conductivity_W_per_m_K": 55, "conductivity_by_axis_W_per_m_K": {"a": 49, "b": 58, "c": 54}, "principal_conductivities_W_per_m_K": [49, 58, 58], "isotopically_pure_conductivity_W_per_m_K": 55, "conductivity_in_100_nm_grains_W_per_m_K": 24, "lattice_thermal_diffusivity_mm2_per_s": 16, "isochoric_heat_capacity_MJ_per_m3_K": 3.42, "heat_carriers": {"median_free_path_nm": 200, "median_speed_km_per_s": 5.6, "median_lifetime_ps": 34, "percent_of_heat_capacity_that_carries_half_the_heat": 0.64}, "frequency_below_which_heat_is_carried_cm-1": {"50%": 115, "90%": 347}, "percent_of_heat_by_frequency_cm-1": {"0 to 50": 8, "50 to 100": 33, "100 to 150": 25, "150 to 200": 9, "200 to 250": 4, "250 to 300": 6, "300 to 350": 5, "350 to 400": 3, "400 to 450": 2, "over 450": 5}, "percent_of_heat_by_branch": {"1": 29, "2": 25, "3": 21, "4": 2, "5": 1, "6": 2, "7 to 48": 20}, "modes_that_carry_the_most_heat": [{"branch": 3, "at": "q = (0, 1/7, 0)", "equivalent_wavevectors": 2, "frequency_cm-1": 78, "speed_km_per_s": 10.0, "lifetime_ps": 90, "percent_of_heat": 3.1}, {"branch": 3, "at": "q = (1/5, 1/7, −2/35)", "equivalent_wavevectors": 4, "frequency_cm-1": 104, "speed_km_per_s": 9.6, "lifetime_ps": 48, "percent_of_heat": 2.5}, {"branch": 3, "at": "q = (0, 0, 1/7)", "equivalent_wavevectors": 2, "frequency_cm-1": 92, "speed_km_per_s": 10, "lifetime_ps": 66, "percent_of_heat": 2.5}, {"branch": 3, "at": "q = (1/5, 0, −1/5)", "equivalent_wavevectors": 2, "frequency_cm-1": 89, "speed_km_per_s": 9.6, "lifetime_ps": 69, "percent_of_heat": 2.3}, {"branch": 1, "at": "q = (1/5, 0, −2/35)", "equivalent_wavevectors": 2, "frequency_cm-1": 41, "speed_km_per_s": 5.6, "lifetime_ps": 220, "percent_of_heat": 2.1}, {"branch": 3, "at": "q = (0, 1/7, 1/7)", "equivalent_wavevectors": 4, "frequency_cm-1": 118, "speed_km_per_s": 9.5, "lifetime_ps": 37, "percent_of_heat": 2.0}, {"branch": 1, "at": "q = (1/5, 1/7, −2/35)", "equivalent_wavevectors": 4, "frequency_cm-1": 61, "speed_km_per_s": 5.8, "lifetime_ps": 100, "percent_of_heat": 1.9}, {"branch": 2, "at": "q = (0, 0, 1/7)", "equivalent_wavevectors": 2, "frequency_cm-1": 52, "speed_km_per_s": 5.7, "lifetime_ps": 160, "percent_of_heat": 1.9}], "heat_capacity_weighted_anharmonic_linewidth_percent_of_frequency": 0.56, "cubic_forces_at_classical_thermal_displacements_percent_of_harmonic": 17, "four_phonon_percent_of_heat_carrying_phonons_scattering": 4, "tunnelling_percent_of_conductivity": null}, "structure": {"cell": {"a": 10.018, "b": 6.231, "c": 7.364, "beta": 132.88}, "sites": [["Ga", "2a", 0, 0, 0], ["Al", "2a", 0.0854, 0, 0.6667], ["Al", "2a", 0.5012, 0, 0.0005], ["Al", "2a", 0.5827, 0, 0.666], ["Al", "4b", 0.2511, 0.2502, 0.5007], ["Al", "4b", 0.3348, 0.2494, 0.1681], ["N", "2a", 0.3109, 0, 0.0007], ["N", "2a", 0.3929, 0, 0.6667], ["N", "2a", 0.8053, 0, 1], ["N", "2a", 0.8928, 0, 0.6602], ["N", "4b", 0.0613, 0.2506, 0.5007], ["N", "4b", 0.1471, 0.2547, 0.1709]], "relaxed_in": "r²SCAN", "starting_structure": "an ordered model of a disordered alloy, made by putting other elements into a structure from the Materials Project or the Crystallography Open Database and relaxing it with the learned potential PET-OMat"}, "ground_state": {"method": "r²SCAN", "program": "dft", "energy_above_hull_meV_per_atom": 3, "magnetic_order": "none"}, "notes_on_the_results": {"notes": ["The direction of the lowest principal value lies 6° from a.", "The conductivity would be 5% higher without four-phonon scattering, and 1% lower in the relaxation-time approximation.", "Our own correction for the longest sound waves, which phono3py's mesh samples poorly, gives 16% of the conductivity.", "A separate calculation of its harmonic spectrum, by frozen waves, found no imaginary mode at its own wavevectors."]}, "run_times": {"this_property": ["Drawing of randomly displaced supercells: 3 s on 4 vCPUs (Intel Xeon).", "r²SCAN single point, 102 runs: from 5 s (80 atoms, 4 k-points) to 18 s (80 atoms, 9 k-points) on 16 vCPUs, summing to 13 min.", "r²SCAN single point, 44 runs: from 7 s (48 atoms, 4 k-points) to 24 s (64 atoms, 6 k-points) on 4 vCPUs, summing to 8.8 min.", "r²SCAN DFPT permittivity and Born charges with their ground state (16 atoms, 63 k-points, 63-point k-mesh for the density and further k-points of its own for the field's response): 26 s on 4 vCPUs (Intel Xeon 6975P-C).", "phono3py and FourPhonon, phonon Boltzmann transport with three-phonon scattering and randomly sampled four-phonon processes, after a fit of force constants to given forces (16 atoms, 490 three-phonon q-points): 11 min on 16 vCPUs (AMD EPYC).", "Together these used 7.0 vCPU-hours."]}}